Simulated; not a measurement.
{"formula": "CaPdCu4", "space_group": "F-43m", "property": "relaxed structure and formation energy", "method": {"name": "r²SCAN", "program": "dft", "known_error": "On alloys and other crystals with few anions or none in our tests, it missed measured formation enthalpies by 0.05 eV per atom and volumes by 1.5% on average. Its competing phases and elements may have used any of our builds. Put on one zero, their energies agreed within 0.13 meV per atom in nine of ten, but about one magnetic run in fifty ended in another state."}, "notes": ["A learned potential took the relaxation's first steps, and DFT finished it. No distortion of lower symmetry was looked for, except any that an order of spins or orbitals brings, so the crystal may be unstable against one.", "The hull is built from a list of measured and predicted phases of these elements, in the same method. Most of those were relaxed by a learned potential and then loosely by DFT, which in a few left the potential's cell as it was.", "In our tests the cohesive energies of 22 transition metals missed by 0.4 eV per atom on average, and a compound carries its elements' errors in proportion.", "The states at the Fermi level are averaged over about 0.1 eV.", "The formation energy is relative to fcc Ca, fcc Pd (ferromagnetic in r²SCAN, unlike the real metal; the moments lower that metal by about 10 meV per Pd atom) and fcc Cu.", "Our list of phases has no other structure of this formula, so none was compared."], "values": {"formation_energy_eV_per_atom": -0.205, "energy_above_hull_meV_per_atom": 44, "cohesive_energy_eV_per_atom": 3.83, "band_gap_eV": 0.0, "states_at_fermi_level_per_eV_per_atom": 0.26, "unenhanced_sommerfeld_coefficient_mJ_per_K2_per_mol_of_atoms": 0.61, "density_g_per_cm3": 7.7, "volume_Å3_per_atom": 14.4, "magnetic_order": "none", "dimensions_of_bonding": 3, "is_polar": false, "nearest_neighbours_Å": {"Cu–Cu": 2.46, "Ca–Cu": 2.91, "Pd–Cu": 2.91}, "neighbours": {"Ca": "12 Cu at 2.91 Å and 4 Pd at 3.04 Å", "Pd": "12 Cu at 2.91 Å and 4 Ca at 3.04 Å", "Cu": "6 Cu (3 at 2.46 and 3 at 2.50 Å), 3 Pd at 2.91 Å and 3 Ca at 2.91 Å [icosahedron]"}, "lowest_mixture_of_other_formulas": [{"formula": "CaCu5", "space_group": "P6/mmm", "share_of_atoms": 0.333, "formation_energy_eV_per_atom": -0.115, "structure_is_from": "the Materials Project"}, {"formula": "Ca2Pd3Cu", "space_group": "R-3m", "share_of_atoms": 0.333, "formation_energy_eV_per_atom": -0.629, "structure_is_from": "Alexandria"}, {"formula": "Cu", "share_of_atoms": 0.333}], "energy_above_that_mixture_meV_per_atom": 44}, "structure": {"cell": {"a": 7.017}, "sites": [["Ca", "4a", 0, 0, 0], ["Pd", "4c", 0.25, 0.25, 0.25], ["Cu", "16e", 0.6242, 0.6242, 0.6242]], "relaxed_in": "r²SCAN", "before_relaxation": {"source": "a calculated one from the Alexandria database", "space_group": "F-43m", "cell": {"a": 7.103}, "sites": [["Ca", "4a", 0, 0, 0], ["Pd", "4c", 0.25, 0.25, 0.25], ["Cu", "16e", 0.6242, 0.6242, 0.6242]]}}, "notes_on_the_results": {"notes": ["The relaxed crystal is itself among the listed phases, one from Alexandria.", "No lower state came from starting with parallel or opposed spins.", "Its electrons could fill whole bands, but these overlap the next by at least 1.71 eV."]}, "run_times": {"relaxation_and_ground_state": ["The learned potential PET-MAD, first guess at the structure, which DFT may not use (6 atoms): 10 s on 4 vCPUs (AMD EPYC).", "r²SCAN single point, 10 runs: from 6 s (6 atoms, 8×8×8 k-mesh, light settings) to 47 s (12 atoms, 256 k-points, spin-polarised, light settings) on 4 vCPUs (Intel Xeon), summing to 2.8 min.", "r²SCAN relaxation (6 atoms, 432 k-points, 4 steps): 11 s on 4 vCPUs (Intel Xeon).", "r²SCAN single point with band energies (6 atoms, 8×8×8 k-mesh, bands at 96 k-points): 18 s on 4 vCPUs (Intel Xeon).", "Together these used 14 vCPU-minutes."]}}